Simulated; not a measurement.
{"formula": "Li4Ga", "space_group": "R-3m", "property": "electric field gradients and quadrupole couplings", "method": {"name": "r²SCAN", "program": "dft", "known_error": "In our tests on 74 crystals, 83 quadrupole couplings of various elements lay typically 10% from the measured ones, and within 25% four times in five, though small ones can be far off."}, "notes": ["The gradients are for atoms at rest. Vzz is the tensor's principal value of largest size. A coupling is the size of eQVzz/h, for the isotope's tabulated quadrupole moment Q (Stone, IAEA, INDC(NDS)-0833, 2021). A site's number counts its element's sites in the structure's order."], "caution": "Some of these results are doubtful; see the notes after them.", "values": {"sites": {"Li1": {"Vzz_1e21_V_per_m2": -0.08, "asymmetry": 0.0, "isotope": "7Li", "quadrupole_coupling_size_MHz": 0.08, "highest_NQR_line_MHz": 0.04}, "Li2": {"Vzz_1e21_V_per_m2": 0.13, "asymmetry": 0.01, "isotope": "7Li", "quadrupole_coupling_size_MHz": 0.128, "highest_NQR_line_MHz": 0.064}, "Ga": {"Vzz_1e21_V_per_m2": -2.8, "asymmetry": 0.01, "Vzz_axis": "along c (towards a neighbouring Li)", "isotope": "69Ga", "quadrupole_coupling_size_MHz": 11.6, "highest_NQR_line_MHz": 5.79}}}, "structure": {"cell": {"a": 4.54, "c": 13.841}, "sites": [["Li", "6c", 0, 0, 0.2005], ["Li", "6c", 0, 0, 0.391], ["Ga", "3a", 0, 0, 0]], "relaxed_in": "r²SCAN", "starting_structure": "a calculated one from the Alexandria database"}, "ground_state": {"method": "r²SCAN", "program": "dft", "energy_above_hull_meV_per_atom": 4, "magnetic_order": "none"}, "notes_on_the_results": {"notes": ["By Löwdin's projections, Ga's p orbital along the axis of Vzz holds 1.21 electrons, and the two across it 1.07 each on average. These counts move charge from anions to cations, so they compare only between sites with like neighbours, and to about 0.03 electron. In our tests an imbalance of under 0.2 electron followed the gradient poorly.", "At Li1 and Li2, a coarser mesh of k-points may change the gradient by up to a quarter, or by 0.04 × 10²¹ V/m² where it is small.", "The remaining notes are on the crystal's structure and ground state.", "The crystal's relaxation began in space group C2/m with 5 atoms in the primitive cell, and ended within 0.03 Å of the higher symmetry of space group R-3m."]}, "run_times": {"this_property": ["r²SCAN single point with electric field gradients, 2 runs (5 atoms): 9 s (2,304 k-points) and 15 s (4,860 k-points) on 16 vCPUs (Intel Xeon).", "r²SCAN single point (5 atoms, 1,089 k-points): 19 s on 4 vCPUs (Intel Xeon).", "Together these used 7.7 vCPU-minutes."]}}